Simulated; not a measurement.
{"formula": "Mg3ZnO4", "space_group": "Pm-3m", "property": "point defect", "of": {"defect": "Cl on O's site", "site": ["O", "3d", 0.5, 0, 0]}, "method": {"name": "HSE06 supercell at one k-point, with the atoms held where r²SCAN left them after a search in PBEsol, and corrected for its size", "program": "VASP 6.6.1, with our DFT code for the band gap and the permittivities, and pydefect 0.10.1 for the correction", "known_error": "Twenty donors' levels were 0.13 eV from measured ones on average, but the eight deeper than 0.1 eV were 0.3 off and the worst 1.2."}, "notes": ["Only the nearest neighbours are listed, so longer bonds may be left out.", "The remaining notes are on the crystal's structure and ground state.", "The gap in r²SCAN is typically 20 to 30% too narrow, by our tests."], "caution": "Some of these results are doubtful; see the notes after them.", "values": {"host_band_gap_eV": 4.2, "stable_charges": [1, 0], "transition_levels": [{"charges": "+1/0", "above_valence_band_eV": 4.17, "below_conduction_band_eV": 0.03, "kind": "shallow donor"}]}, "structure": {"cell": {"a": 4.223}, "sites": [["Mg", "3c", 0, 0.5, 0.5], ["Zn", "1a", 0, 0, 0], ["O", "1b", 0.5, 0.5, 0.5], ["O", "3d", 0.5, 0, 0]], "relaxed_in": "r²SCAN", "starting_structure": "a calculated one from the Materials Project"}, "ground_state": {"method": "r²SCAN", "program": "our DFT code", "energy_above_hull_meV_per_atom": 22, "magnetic_order": "none"}, "notes_on_the_results": {"notes": ["Charges from +1 to −1 were calculated, in a supercell of 96 atoms whose images lie 10.3 Å apart. There, at one mean-value k-point, away from Γ, VASP relaxed ten defect structures with PBEsol, and then, with r²SCAN, the best at each charge that the defect held. A relaxation stops, often at its first step in the second functional, once it is predicted to gain under 4 meV more in the first or 8 meV in the second, and that gain is counted. One that runs out of steps may have up to 50 meV left. The size correction (after Kumagai and Oba) uses a static permittivity of 12.3. Of two sites it is on the one that is lowest at a charge of +1, by 0.37 eV in PBEsol. Its other charges were started only there, and on another site its levels may differ.", "VASP then ran HSE06 on two of the defect's structures and on the perfect cell, with the atoms held. Those are the states that were stable in r²SCAN or might become so, and the hybrid hasn't tested any other charge. The valence-band top is the perfect cell's highest level, moved by r²SCAN's step from its k-point to the true top, and the gap of 4.2 eV is HSE06's by our DFT code.", "As the Fermi level rises through the gap, the defect's charge goes from +1 to 0. (+1/0) is shallow: no deeper state of its electron was found, and a hydrogen-like model with a calculated band mass of 0.3 free-electron masses binds it by roughly 0.027 eV. No negative state was found to be stable in the gap.", "Counting from the valence-band top, the study from r²SCAN's energies, in the same gap, has (+1/0) shallow, about 0.027 eV from the conduction-band bottom by a hydrogen-like model.", "At a charge of +1, it has 2 Zn at 2.32 Å and 4 Mg at 2.34 Å, where O had 4 Mg at 2.11 Å and 2 Zn at 2.11 Å.", "In HSE06 some of the charge is in a band at a charge of 0, so that state is left out.", "At a charge of −1 the extra electrons spread widely from each of the search's usual starting structures that settled in PBEsol, whose conduction band lies too low. So three distorted starting structures were relaxed again at a k-point where that band lies 1.09 eV higher. None gave a settled structure with those electrons localised in the gap. A DX centre isn't ruled out.", "These further numbers aren't settled. A state at a charge of 0 isn't counted, since some of the charge is in a band. If it is counted, then by HSE06's own states, at +1 and 0, (+1/0) lies 0.61 eV inside the conduction band. The energy of so spread an electron depends on the cell. At its one k-point, the perfect crystal's lowest empty level lies 0.93 eV above the conduction-band bottom, and the electron gains up to 0.14 eV by exchange with itself.", "A shallow level's depth isn't the hybrid's own, since the model takes its mass and permittivity from the study in r²SCAN. HSE06 often makes so wide a gap too narrow, by a few tenths of an eV or, in the widest, by over 2 eV, so levels may lie further from one edge or both than is given, and one just inside the true gap may be missed."]}, "run_times": {"this_property": ["Our DFT code, r²SCAN single point (8 atoms, 128 k-points): 4 s on 4 vCPUs (AMD EPYC).", "Our DFT code, HSE06 single point with band energies (8 atoms, 5×5×5 k-mesh, bands at 1 k-point): 11 s on 16 vCPUs (AMD EPYC).", "Our DFT code, r²SCAN single point with band energies (8 atoms, 256 k-points, bands at 4 k-points): 3 s on 4 vCPUs (Intel Xeon 6975P-C).", "Our DFT code, r²SCAN DFPT Γ-point phonons, permittivity and Born charges with their ground state (8 atoms, 128 k-points, further k-points of its own for the field's response): 25 s on 4 vCPUs (Intel Xeon 6975P-C).", "pydefect, finite-size charge corrections, 10 runs: 2 to 5 s each on 4 vCPUs, summing to 27 s.", "Its runs, timed or not, include those on the perfect crystal, and the semilocal search for the defect's structures."]}}